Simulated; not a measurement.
{"formula": "YAu3Si2", "space_group": "C2/m", "property": "surface energy and work function", "of": {"face": "(1 0 0)", "termination": "Si, with Au at 0.11 Å beneath it as cut"}, "method": {"name": "r²SCAN on a slab", "program": "dft", "known_error": "In our r²SCAN tests, work functions were 0.2 eV too low on average and up to 0.7 (37 faces of 16 crystals), and five elements' mean surface energies within 21% of measurement; compounds' are untested."}, "notes": ["The surface stress is rough: in our test on one face of a metal, it went from 0.8 to 1.9 N/m with the mesh and the thickness.", "The cut breaks 12.6 Y–Au (3.15 to 3.68 Å), 12.6 Y–Si (3.23 Å), 6.3 Au–Au (2.97 Å) and 6.3 Au–Si (2.41 Å) bonds per nm², for the two new faces together.", "The slab is bare and stoichiometric. A learned potential (PET-OMat) chose its cut and starting positions, from which r²SCAN relaxed it. A reconstruction may have been missed, and no other thickness was tried.", "The values leave out spin–orbit coupling."], "structure": {"cell": {"a": 15.784, "b": 4.306, "c": 7.372, "beta": 115.23}, "sites": [["Y", "4i", 0.1479, 0, 0.0725], ["Au", "4i", 0.0453, 0, 0.3577], ["Au", "4i", 0.3185, 0, 0.6018], ["Au", "4i", 0.3681, 0, 0.2412], ["Si", "4i", 0.1891, 0, 0.6927], ["Si", "4i", 0.4914, 0, 0.8355]], "relaxed_in": "r²SCAN", "starting_structure": "a calculated one from the Alexandria database", "slab": {"atoms": 24, "thickness_A": 14.3, "surface_cell": {"a": 4.31, "b": 7.37, "gamma": 90.0}}}, "values": {"surface_energy_J_per_m2": 1.25, "work_function_eV": 4.23, "tensile_surface_stress_averaged_over_directions_N_per_m": -0.4, "outer_atoms_move_out_from_slab_middle_A": {"Si": -0.46}}, "ground_state": {"method": "r²SCAN", "program": "dft", "energy_above_hull_meV_per_atom": 27, "magnetic_order": "none"}, "notes_on_the_results": {"notes": ["Another cut of this face gives 1.06 J/m², as the mean of its two sides."]}, "run_times": {"this_property": ["The learned potential PET-OMat, first guess at the structure, which DFT may not use (12 atoms): 12 s on 4 vCPUs (AMD EPYC).", "The learned potential PET-OMat, screening and relaxations of candidate slabs, 3 runs (at most 112 atoms): from 46 s (1 face) to 4.2 min (15 faces) on 16 vCPUs (Intel Xeon), summing to 5.9 min.", "r²SCAN relaxation in a fixed cell, 4 runs (cell with vacuum): from 45 s (24 atoms, 45 k-points, 7 steps) to 1.8 min (60 atoms, 15 k-points, 9 steps) on 16 vCPUs (Intel Xeon), summing to 4.5 min.", "r²SCAN single point, 7 runs: from 40 s (24 atoms, 104 k-points, cell with vacuum) to 2.1 min (60 atoms, 32 k-points, cell with vacuum) on 16 vCPUs (Intel Xeon), summing to 8.8 min.", "Together these used 5.1 vCPU-hours.", "These runs were for 4 cuts of its faces together."]}}